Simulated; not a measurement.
{"fragment": "Mo((CH3)3CN)2Cl2", "formula": "MoC8H18N2Cl2", "covered_by": "Cl*, 12 in the cell, or 6.8 a nm²", "face": "Mo(110)", "about": "Part of a network of reactions for the thermal atomic layer deposition of Mo on itself. The slab was cut from the crystal at rev-vdW-DF2's lattice (a = 3.149 Å), and is 6.7 Å thick, with its lowest 50% of atoms held. In rev-vdW-DF2's tests of this slab with Cl, CO and an adatom, a finer k-mesh than the energies' moved an energy of adsorption by up to 0.03 eV (1.5%), a wider cell (where the site was the same) by 0.02 eV (0.8%), and more held layers by 0.02 eV (0.9%), where the percentages are of those energies' mean size. ", "method": "Plane-wave PAW DFT in our DFT code. rev-vdW-DF2 made the structures and vibrations, from starts that learned potentials proposed, and r²SCAN+rVV10, optB88-vdW and RPBE are single points on those structures. optB88-vdW is close kin to rev-vdW-DF2, so their agreement shows little. RPBE has no dispersion, so it binds large fragments too weakly, to the slab and to each other. A star marks what is adsorbed. Energies are electronic, with no zero-point energy unless they say so. PET-MAD ran with D3 dispersion. The slab is Mo100, with its lowest 50 atoms held, in a cell of 1.75 nm² by 27.5 Å, with a dipole correction. Its k-mesh is 2×2 shifted for structures and 3×3 for energies, which are extrapolated from a Gaussian smearing of 0.2 eV. Each energy had a search for lower electronic states. rev-vdW-DF2's also tested for a magnet, and the other methods have spin only where it found one. In a bond or a structure the slab's atoms are marked (s) and the layer's (l), and z is from the slab's highest atom under the layer alone. Atoms count as bonded within 1.22 times the sum of their covalent radii plus 0.1 Å, and hollows of different stacking aren't told apart. Wavenumbers are with the slab held still, so by the reduced mass the stretch of a bond to one of its atoms is too low, by up to about half where that atom is much the lighter. The layer is held still too, so the stretch of a heavy atom's bond to one of its light atoms can be several times too low. The layer's copies are spectators, and whatever the equation names is added to them. Every structure has that same count, which stay whole on the slab but are arranged anew, and its energy is taken against the layer alone, as its own search arranged it, which needn't be the lowest way. What is added can squeeze the spectators into the rest of a small cell, which can cost more than on a wide face at this coverage. Only a metal atom that is added, bare or in a complex, may bond to spectators, and not if one of its ligands is their like. Any other bond to one counts as another species, and so as another step. Whether such a layer would form, or last at a process's temperature, isn't tested here.", "the_layer_alone_in_rev-vdW-DF2": {"copies_by_their_bonds": {"Cl to 3 Mo": 11, "Cl to 2 Mo": 1}}, "known_errors": ["Against 9 binding energies of H, O and small molecules on Ru, Rh and Ir, derived from measurements, the mean absolute error was 0.33 eV (29% of the mean size) in rev-vdW-DF2, 0.49 (43%) in r²SCAN+rVV10, 0.33 (29%) in optB88-vdW and 0.29 (25%) in RPBE. In rev-vdW-DF2, all of them were too strong. RPBE's error is mostly that of NH₃ and two alkanes, which it binds too weakly or not at all. In rev-vdW-DF2, 7 differences between them of over 0.2 eV (0.61 on average) were 25% off, and 100% had the right sign. So rev-vdW-DF2 missed our pass mark (0.2 eV and 25%, with differences under 50% off and 85% right in sign). Trends between faces are barely tested. No measured case had a halogen, a precursor or a large ligand, or was on Mo or a compound.", "In all 26 whole reactions that were checked against tabulated enthalpies (of metal halides, carbonyls and RuO₄), all four methods put the way from the gaseous precursor to the film too far uphill, by a mean 1.6 to 1.9 eV a molecule (47% to 57% of the mean size). Their spread doesn't show this error, and how it's shared among the steps is unknown.", "That check is of clean faces. Among spectators only two values were checked, water's binding among O on Ru and CO's barrier to burning among O on Rh (with 0.44 of a layer, against the measured 0.5), and the mean absolute error was 0.18 eV (20% of the mean size) in rev-vdW-DF2, 0.33 (37%) in r²SCAN+rVV10, 0.18 (21%) in optB88-vdW and 0.27 (30%) in RPBE. These are too few for a pass.", "A lower arrangement may exist. A fragment that is no step's reactant has seldom had such a start.", "Of 161 random states and tops on covered faces, a search twice as long from another seed found one lower by over 0.1 eV for 29 (18%), by 1.12 eV at most, and only a higher one for 25. It found one for 1 of the 2 that had none.", "In 14 random cases with no spin in the narrower cells, VASP's r²SCAN+rVV10 gave the saddles' heights over their two ends within 0.008 eV of this program's on average (1.0% of their mean size), and 0.04 eV at worst."], "search": "The learned potential PET-MAD relaxed 56 starts, and then 32 changes to the lowest. The starts brought the free molecule down onto the layer or into a hole in it, or took its poses from the clean face, so a lower form may lie behind a barrier. One more had DFT's state on the clean face, held while the spectators settled. Some were set aside, as it broke up (3 starts). Another learned potential relaxed the lowest again. DFT relaxed 7 of the proposed structures. The given state is from one that was taken from the path of a step.", "reaction": "Mo((CH3)3CN)2Cl2(g) → Mo((CH3)3CN)2Cl2*", "its_energy_eV": {"covered": {"rev-vdW-DF2": -1.98, "r²SCAN+rVV10": -2.38, "optB88-vdW": -2.0, "RPBE": 1.76, "range": "4.14 eV, 204% of their mean size (0.40 eV without RPBE)", "signs": "differ, but only by RPBE's"}, "clean": {"rev-vdW-DF2": -5.53, "r²SCAN+rVV10": -6.12, "optB88-vdW": -5.54, "RPBE": -2.32}}, "rise_from_the_clean_face_eV": {"rev-vdW-DF2": 3.56, "r²SCAN+rVV10": 3.75, "optB88-vdW": 3.54, "RPBE": 4.08, "range": "0.54 eV, 14% of their mean size (0.21 eV without RPBE)", "signs": "agree"}, "entrance": "PET-MAD pressed the molecule through the layer onto the slab and lifted it off in several ways, and DFT relaxed only the highest point of the lowest one or two, with the height of its centre held and springs that keep its bonds from stretching far, which can raise it. A point whose layer then moved by over 0.8 Å is passed over, so the easiest way in may be lower. It lay 3.6 Å from the slab, and at 0.04 eV against the free molecule in rev-vdW-DF2. So no clear barrier over the gas was seen, but the potential may hide one further in.", "in_rev-vdW-DF2": {"bonded": "Mo to 4 Mo; N to 1 Mo; Cl to 3 Mo; Cl to 1 Mo", "bonded_on_the_clean_face": "Mo to 3 Mo; N to 1 Mo (×2); Cl to 3 Mo (×2)", "bonds_to_the_slab_Å": {"Mo1–Mo(s)": [2.75, 2.8, 3.09, 3.12], "N15–Mo(s)": [2.07], "Cl30–Mo(s)": [2.49, 2.53, 2.63], "Cl31–Mo(s)": [2.53]}, "own_bonds_Å": {"C2–C6": 1.54, "C6–C7": 1.54, "C6–C11": 1.51, "Mo1–N15": 1.9, "C6–N15": 1.49, "C16–C20": 1.54, "C20–C21": 1.54, "C20–C25": 1.54, "Mo1–N29": 1.77, "C20–N29": 1.45, "Mo1–Cl30": 2.96, "Mo1–Cl31": 2.37}, "bader_charge_e": -0.92, "bader_charges_e": {"Mo1": 1.44, "C2": 0.02, "C6": 0.33, "C7": 0.01, "C11": 0.0, "N15": -1.07, "C16": 0.02, "C20": 0.38, "C21": 0.03, "C25": 0.03, "N29": -1.02, "Cl30": -0.57, "Cl31": -0.55}, "work_function_eV": {"the_layer_alone": 4.7, "with_it": 4.22}, "wavenumbers_cm-1": "49 65 80 88 103 112 120 129 134 139 161 180 183 192 203 216 228 242 250 264 275 290 299 304 313 332 336 361 363 382 404 481 499 511 529 559 619 784 793 894 897 904 916 923 931 948 1001 1006 1007 1022 1096 1139 1177 1185 1186 1189 1221 1310 1335 1338 1341 1360 1371 1399 1419 1421 1431 1431 1432 1437 1443 1445 1449 1461 1464 2777 2941 2944 2948 2953 2954 2976 3010 3014 3019 3020 3022 3024 3027 3027 3037 3057 3062", "to_the_nearest_spectators_Å": ["H4–Cl(l) 2.60", "H9–Cl(l) 2.85", "C11–Cl(l) 3.00"], "structure_Å": "Mo1 0.00 0.00 2.26; C2 2.31 1.37 4.29; H3 2.80 1.95 5.10; H4 3.09 0.81 3.75; H5 1.61 0.66 4.75; C6 1.57 2.34 3.36; C7 0.46 3.03 4.18; H8 -0.37 2.33 4.37; H9 0.07 3.92 3.67; H10 0.88 3.34 5.14; C11 2.54 3.40 2.87; H12 2.03 4.11 2.18; H13 2.93 4.00 3.70; H14 3.39 2.91 2.37; N15 1.04 1.59 2.18; C16 -2.63 -1.54 4.75; H17 -3.32 -1.48 3.89; H18 -3.23 -1.71 5.66; H19 -1.97 -2.41 4.60; C20 -1.81 -0.25 4.91; C21 -2.75 0.94 5.18; H22 -3.48 1.07 4.37; H23 -3.30 0.76 6.12; H24 -2.19 1.87 5.29; C25 -0.83 -0.41 6.08; H26 -0.12 -1.23 5.88; H27 -1.38 -0.64 7.00; H28 -0.26 0.52 6.24; N29 -1.02 -0.01 3.71; Cl30 -1.23 -2.66 1.83; Cl31 1.85 -1.46 2.46; Mo(s) -0.86 -1.12 -0.09; Mo(s) -1.73 1.32 0.06; Mo(s) 1.78 -1.11 -0.05; Mo(s) 1.00 1.50 0.12; Mo(s) -2.77 -3.59 -0.09; Mo(s) 0.04 -3.70 -0.10; Cl(l) 4.82 0.59 1.82; Cl(l) 0.14 6.24 2.01; Cl(l) 5.04 4.82 2.04"}, "doubts": ["Some of these results are doubtful; see the notes after them."], "notes_on_the_results": {"doubts": ["In Mo((CH3)3CN)2Cl2* one Mo–Cl bond is 2.96 Å, against another's 2.37, so that ligand has nearly left.", "In rev-vdW-DF2 1 of 5 starts of Mo((CH3)3CN)2Cl2* on the clean face didn't stay as they were. The lowest of those became Mo((CH3)3CN)2Cl* + Cl*, 0.01 eV below the given state, which may be short-lived.", "On PET-MAD 58 of 112 starts of Mo((CH3)3CN)2Cl2* on the clean face broke up, so it may split as it lands. Its state is only the lowest that stayed whole."]}, "run_times": ["a search for a fragment's layers with the learned potential PET-MAD (125 atoms): 3,703 s on 16 vCPUs (Intel Xeon).", "anneals by molecular dynamics, and relaxations with a learned potential, and not DFT (112 atoms): 143 s on one shared H100.", "relaxations with a learned potential, and not DFT, 2 runs (112 to 143 atoms): 2 to 3 s each on one shared H100.", "rev-vdW-DF2 relaxation of a slab in our DFT code, 11 runs (112 to 143 atoms): 140 to 1,568 s each on 16 vCPUs (AMD EPYC, Intel Xeon).", "rev-vdW-DF2 single point on a slab in our DFT code, with a search for lower electronic states, 2 runs (112 atoms): 100 to 813 s each on 16 vCPUs (AMD EPYC, Intel Xeon).", "a search for a fragment's poses with the learned potential PET-MAD (131 atoms): 2,173 s on 16 vCPUs (AMD EPYC).", "a search for a fragment's poses among spectators with the learned potential PET-MAD (143 atoms): 1,896 s on 16 vCPUs (Intel Xeon).", "a search for spectators' places around a held fragment with the learned potential PET-MAD (143 atoms): 198 s on 16 vCPUs (Intel Xeon).", "a run of our DFT code that needed more memory, 3 runs (112 to 143 atoms): 283 to 932 s each on 16 vCPUs (AMD EPYC, Intel Xeon).", "rev-vdW-DF2 single point on a slab in our DFT code, with a search for lower electronic states, 3 runs (112 to 143 atoms): 301 to 746 s each on 32 vCPUs (AMD EPYC, Intel Xeon).", "r²SCAN+rVV10 single point on a slab in our DFT code, with a search for lower electronic states, 3 runs (112 to 143 atoms): 541 to 984 s each on 16 vCPUs (Intel Xeon).", "optB88-vdW single point on a slab in our DFT code, with a search for lower electronic states, 3 runs (112 to 143 atoms): 95 to 199 s each on 16 vCPUs (AMD EPYC, Intel Xeon).", "RPBE single point on a slab in our DFT code, with a search for lower electronic states, 3 runs (112 to 143 atoms): 142 to 399 s each on 16 vCPUs (AMD EPYC, Intel Xeon).", "rev-vdW-DF2 force constants of an adsorbate by finite differences in our DFT code, 6 runs (143 atoms): 1,365 to 3,216 s each on 16 vCPUs (AMD EPYC, Intel Xeon).", "rev-vdW-DF2 relaxation with a molecule's height held in our DFT code, with the learned potential PET-MAD choosing the steps (143 atoms): 1,377 s on 16 vCPUs (Intel Xeon)."]}